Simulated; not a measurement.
{"formula": "Ba2RuO5(OH)", "space_group": "Cm", "property": "electric field gradients and quadrupole couplings", "method": {"name": "r²SCAN", "program": "dft", "known_error": "In our tests on 74 crystals, none a known magnet or with a U, 83 quadrupole couplings lay typically 10% from the measured ones, but small ones can be far off, and in four salts with nearly degenerate d orbitals Fe's Mössbauer splittings were mostly 1.6 to 3 times too large."}, "notes": ["The gradients are for atoms at rest. Vzz is the tensor's principal value of largest size. A coupling is the size of eQVzz/h, for the isotope's tabulated quadrupole moment Q (Stone, IAEA, INDC(NDS)-0833, 2021). A site's number counts its element's sites in the structure's order.", "The gradients are those of the magnetic state, whose order, uneven filling of the orbitals or slight distortion can give a site a gradient or an asymmetry that the structure's symmetry forbids. Where it makes a site's atoms differ, the largest is given. An NQR line leaves out the hyperfine field of that order, which would split it.", "Our tests had no ²H. Where water or a CH₃, NH₃ or NH₄ group turns, a measured coupling is an average, and can be far smaller.", "The remaining notes are on the crystal's structure and ground state.", "r²SCAN can choose the wrong magnetic order, or give one to a crystal that really has none."], "caution": "Some of these results are doubtful; see the notes after them.", "values": {"sites": {"Ba": {"Vzz_1e21_V_per_m2": 8.32, "asymmetry": 0.88, "isotope": "137Ba", "quadrupole_coupling_size_MHz": 47.5, "highest_NQR_line_MHz": 26.6}, "Ru": {"Vzz_1e21_V_per_m2": -11.2, "asymmetry": 0.76, "isotope": "101Ru", "quadrupole_coupling_size_MHz": 125, "highest_NQR_line_MHz": 34.3}, "O1": {"Vzz_1e21_V_per_m2": -8.05, "asymmetry": 0.75, "Vzz_axis": "along b", "isotope": "17O", "quadrupole_coupling_size_MHz": 4.98, "highest_NQR_line_MHz": 1.37}, "O2": {"Vzz_1e21_V_per_m2": 7.28, "asymmetry": 0.47, "Vzz_axis": "at 32° to its shortest bond (to Ru)", "isotope": "17O", "quadrupole_coupling_size_MHz": 4.51, "highest_NQR_line_MHz": 1.3}, "O3": {"Vzz_1e21_V_per_m2": 7.6, "asymmetry": 0.42, "Vzz_axis": "at 29° to its shortest bond (to Ru)", "isotope": "17O", "quadrupole_coupling_size_MHz": 4.71, "highest_NQR_line_MHz": 1.37}, "O4": {"Vzz_1e21_V_per_m2": 12.2, "asymmetry": 0.37, "Vzz_axis": "towards a neighbouring H", "isotope": "17O", "quadrupole_coupling_size_MHz": 7.58, "highest_NQR_line_MHz": 2.22}, "O5": {"Vzz_1e21_V_per_m2": 3.32, "asymmetry": 0.89, "Vzz_axis": "towards a neighbouring Ru", "isotope": "17O", "quadrupole_coupling_size_MHz": 2.06, "highest_NQR_line_MHz": 0.553}, "H": {"Vzz_1e21_V_per_m2": 4.19, "asymmetry": 0.02, "isotope": "2H", "quadrupole_coupling_size_MHz": 0.29, "highest_NQR_line_MHz": 0.218}}}, "structure": {"cell": {"a": 8.009, "b": 8.941, "c": 5.482, "beta": 133.36}, "sites": [["Ba", "4b", 0, 0.2383, 0], ["Ru", "2a", 0.4962, 0, 0.4972], ["O", "2a", 0.2482, 0, 0.4412], ["O", "2a", 0.3758, 0, 0.0773], ["O", "2a", 0.7207, 0, 0.9507], ["O", "2a", 0.819, 0, 0.6008], ["O", "4b", 0.003, 0.2877, 0.498], ["H", "2a", 0.8191, 0, 0.4242]], "relaxed_in": "r²SCAN", "starting_structure": "a calculated one from the Alexandria database"}, "ground_state": {"method": "r²SCAN", "program": "dft", "energy_above_hull_meV_per_atom": 29, "magnetic_order": "antiferromagnetic"}, "notes_on_the_results": {"notes": ["By Löwdin's projections, O1's p orbital along the axis of Vzz holds 1.70 electrons, and the two across it 1.51 each on average; O3's p orbital along the axis of Vzz holds 1.45 electrons, and the two across it 1.65 each on average; O4's p orbital along the axis of Vzz holds 1.48 electrons, and the two across it 1.78 each on average. These counts move charge from anions to cations, so they compare only between sites with like neighbours, and to about 0.03 electron. In our tests such counts followed large changes of a gradient, but not always those of about 10%.", "Where the asymmetry is near 1, Vzz's sign and axis say little.", "The remaining notes are on the crystal's structure and ground state.", "Without a U, the gap in r²SCAN of a compound with moments on an open d shell can be several times too narrow.", "The ground state leaves out spin–orbit coupling, which is strong on Ru, and can change or remove the moments, and with them the order and any gap."]}, "run_times": {"this_property": ["r²SCAN single point with electric field gradients (20 atoms, 300 k-points, spin-polarised): 68 s on 16 vCPUs (AMD EPYC).", "r²SCAN single point (20 atoms, 300 k-points, spin-polarised): 2.9 min on 16 vCPUs (Intel Xeon).", "Together these used 65 vCPU-minutes."]}}